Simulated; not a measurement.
{"formula": "CaMg2VF8", "space_group": "Cmmm", "property": "refractive index and optical absorption", "method": {"name": "r²SCAN+U by independent particles, moved to HSE06's gap, without excitons, local fields, phonons or spin–orbit coupling", "program": "dft", "known_error": "We have no test on magnets, and in our tests on 54 other crystals with direct gaps over 1.2 eV, it missed the refractive index measured below the gap by 3% on average."}, "notes": ["In a magnet one shift for all transitions is crude, and those within an ion's own shell, which colour many such crystals, are missing.", "The onsets share the error of HSE06's gap. In our tests on 44 magnetic insulators of 3d metals, HSE06 missed the measured gap, mostly an edge of absorption, by 0.7 eV on average, and was usually too wide.", "The remaining notes are on the crystal's structure and ground state.", "In our tests on five chlorides and bromides, the gap in r²SCAN with a U was up to 1.5 eV too narrow. We have tested no fluoride, whose gap may be several eV too narrow.", "r²SCAN+U can choose the wrong magnetic order, or give one to a crystal that really has none."], "caution": "The crystal's structure or ground state is in some doubt; see the notes after the results.", "values": {"refractive_index_at_long_wavelengths": 1.44, "electronic_permittivity": 2.07, "refractive_index_at_589_nm": 1.45, "refractive_index_at_589_nm_by_polarisation": {"along a": 1.43, "along b": 1.44, "along c": 1.47}, "birefringence_at_long_wavelengths": 0.031, "birefringence_at_589_nm": 0.033, "abbe_number": 90, "onset_of_direct_absorption_at_1_per_μm_eV": 6.32, "onset_above_band_gap_eV": 2.43, "onset_of_direct_absorption_at_10_per_μm_eV": 6.48, "direct_absorption_at_589_nm_per_μm": 0, "efficiency_of_an_ideal_solar_cell_0.5_μm_thick_by_direct_absorption_percent": 0.0}, "structure": {"cell": {"a": 6.82, "b": 6.876, "c": 6.368}, "sites": [["Ca", "2a", 0, 0, 0], ["Mg", "4l", 0, 0.5, 0.2561], ["V", "2d", 0, 0, 0.5], ["F", "4i", 0, 0.322, 0], ["F", "4j", 0, 0.3083, 0.5], ["F", "8o", 0.2123, 0, 0.2656]], "relaxed_in": "r²SCAN+U (U = 1 eV on V)", "starting_structure": "a calculated one from the Alexandria database"}, "ground_state": {"method": "r²SCAN+U", "program": "dft", "energy_above_hull_meV_per_atom": 43, "magnetic_order": "ferromagnetic", "kind_of_order_is_decided_in_this_method": false}, "notes_on_the_results": {"notes": ["Every transition is moved up by 1.01 eV, which makes the least direct gap 3.90 eV, as in HSE06. That is also its band gap.", "The transition across r²SCAN+U's least direct gap, at Γ, is forbidden or nearly so: its Kane energy 2|p|²/m is under 0.01 eV. No transition at that point up to 3.0 eV higher has a mean Kane energy of 1 eV.", "Direct absorption that is under 1 per μm, but can still matter in a thick piece, begins at the least direct gap of 3.90 eV.", "Some polarisation reaches 1 per μm at 6.24 eV, and each has done so by 6.50 eV. But they don't all reach it at once until 8.98 eV. By axis, it is first reached at 6.46 eV along a, 6.49 eV along b and 6.24 eV along c.", "Up to 11 eV, the mean ε₂, smoothed, has peaks of 0.49 at 6.6 eV and 1.2 at 10.6 eV.", "The remaining notes are on the crystal's structure and ground state.", "The magnetic order is undecided, since the lowest states are too close to rank with confidence.", "The gap depends on the order: in r²SCAN+U and on the same k-points, another state, with opposed spins and no net moment, has a gap that is 0.12 eV wider."]}, "run_times": {"this_property": ["HSE06 single point with band energies (12 atoms, 54 k-points, bands at 4 k-points, spin-polarised): 30 s on 16 vCPUs (AMD EPYC).", "r²SCAN+U single point with independent-particle optics, 2 runs (12 atoms, 256 k-points, spin-polarised): 56 s (1 k-point for the optics, 29 empty bands) and 8.7 min (44 empty bands) on 4 vCPUs (AMD EPYC).", "Together these used 46 vCPU-minutes."]}}